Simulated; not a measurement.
{"formula": "Y6CN2S3", "space_group": "C2/m", "property": "optical response and colour of a metal", "method": {"name": "r²SCAN", "program": "dft", "known_error": "In our tests on 21 metals, its reflectance near 633 nm missed the measured one by 4 percentage points in the median, but by 19 to 28 in copper, TiN and AuAl₂, and in an earlier test by 38 in VN."}, "notes": ["The spectrum is that of independent particles, without local fields or spin–orbit coupling. The free electrons' damping isn't calculated, but taken as 0.1 eV. The transitions between bands are smeared by 0.1 eV, and their lifetimes, which would smooth peaks and dips, are left out.", "A reflectance is a flat surface's at normal incidence, and the colour is that of its mirror reflection in daylight. They and ε are means over polarisations. The film is free-standing and has that mean ε, and the sunlight is AM1.5G. The sphere is far smaller than the wavelength, and a value for a range is a mean over photon energy. The dip is the lowest clear local minimum from 390 to 750 nm, and its place is only rough.", "The lowest plasmon is taken as the first energy at which ε₁ rises through zero with an ε₂ under 2, or under 5 if that zero is sharp. The strongest peak of energy loss can lie far higher."], "values": {"unscreened_plasma_energy_of_free_electrons_eV": 4.26, "least_unscreened_plasma_energy_over_polarisations_eV": 3.86, "polarisation_of_plasmon_and_onset": "in the direction in which the crystal conducts best", "lowest_plasmon_eV": 1.68, "interband_onset_eV": null, "width_of_clear_window_above_plasmon_eV": 0.0, "reflectance_percent": {"450 nm": 20, "550 nm": 19, "633 nm": 11, "650 nm": 11}, "permittivity_at_633_nm": {"ε1": 3.1, "ε2": 1.9}, "dip_in_reflectance": {"wavelength_nm": 660, "reflectance_percent": 11}, "interband_ε2": {"0.5 eV": 1.4, "0.75 eV": 0.39, "1 eV": 0.56, "1.25 eV": 1.1, "1.5 eV": 2.2, "2 eV": 1.7, "3 eV": 3.0, "5 eV": 5.7}, "colour_CIELAB": {"L*": 49, "a*": -11, "b*": -4, "C*": 12}, "sunlight_absorbed_by_an_opaque_piece_percent": 60, "daylight_through_a_10_nm_film_percent": 72, "width_of_hyperbolic_range_eV": 0.0, "absorption_of_a_small_sphere_in_water_um2_per_um3": {"400 to 700 nm": 11, "700 to 1350 nm": 25}, "mean_interband_ε2_from_800_to_2500_nm": 0.99}, "structure": {"cell": {"a": 6.329, "b": 10.959, "c": 6.613, "beta": 108.63}, "sites": [["Y", "4i", 0.2636, 0, 0.7893], ["Y", "8j", 0.2373, 0.1669, 0.2112], ["C", "2a", 0, 0, 0], ["N", "4g", 0, 0.3334, 0], ["S", "2d", 0, 0.5, 0.5], ["S", "4h", 0, 0.1663, 0.5]], "relaxed_in": "r²SCAN", "starting_structure": "a calculated one from the Alexandria database"}, "ground_state": {"method": "r²SCAN", "program": "dft", "energy_above_hull_meV_per_atom": 10, "magnetic_order": "none"}, "notes_on_the_results": {"notes": ["The free electrons' plasma energy is 4.26 eV (4.5 along a, 4.4 along b and 3.9 perpendicular to the ab plane). The plasmon is given for light polarised in the direction in which the crystal conducts best. With the transitions between bands, the lowest plasmon lies at 1.68 eV, where that polarisation's ε₁ rises through zero and ε₂, with the free electrons' part, is 1.8.", "Up to 8 eV, the mean ε₂ of the transitions between bands has a local peak of 3.9 at 2.6 eV. For light polarised in the direction in which the crystal conducts best, the ε₂ of the transitions between bands is already over 1 at 0.3 eV, the lowest energy that is looked at, so no onset is given. But it falls under 1 higher up. Counting only energies below 5 eV, it stays there longest from 0.53 eV, and that stretch ends at 1.05 eV. It is over 1 at the plasmon, so no clear window, in which it would stay under 1, opens there.", "At 633 nm, depending on the polarisation, the reflectance runs from 8 to 18%, a contrast of 10 points.", "Between 0.5 and 5 eV, a small sphere of it in water absorbs with its most prominent peak at 1.38 eV, where its cross-section for each volume is 47 μm² per μm³ and ε is −3.3 + 2.2i for the polarisation that absorbs most. The sphere's plasmon needs ε₁ near −3.5 and a small ε₂.", "From 1.24 eV to 1.67 eV, ε₁ is negative for one polarisation and positive for another. But to count as hyperbolic it has to be larger in size than ε₂ in both, and no such range is 0.05 eV wide. Within that stretch it comes nearest at 1.32 eV, where ε is −4.2 + 2.2i along b and 2.0 + 2.1i perpendicular to the ab plane."]}, "run_times": {"this_property": ["r²SCAN single point with independent-particle optics (12 atoms, 256 k-points, 128-point k-mesh for the optics, 145 bands, k·p interpolation between the k-points): 38 s on 16 vCPUs (AMD EPYC)."]}}